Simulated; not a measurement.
{"formula": "Cs2Ce4Cu4S9", "space_group": "C2/m", "property": "electric field gradients and quadrupole couplings", "method": {"name": "r²SCAN", "program": "dft", "known_error": "In our tests on 74 crystals, none a known magnet or with a U, 83 quadrupole couplings lay typically 10% from the measured ones, but small ones can be far off, and in four salts with nearly degenerate d orbitals Fe's Mössbauer splittings were mostly 1.6 to 3 times too large."}, "notes": ["The gradients are for atoms at rest. Vzz is the tensor's principal value of largest size. A coupling is the size of eQVzz/h, for the isotope's tabulated quadrupole moment Q (Stone, IAEA, INDC(NDS)-0833, 2021). A site's number counts its element's sites in the structure's order.", "Spin–orbit coupling is left out, which can move the gradients at and beside Ce. In our tests it moved some heavy elements' by next to nothing, and Bi's in Bi₂Se₃ by over half.", "The gradients are those of the magnetic state, whose order, uneven filling of the orbitals or slight distortion can give a site a gradient or an asymmetry that the structure's symmetry forbids. Where it makes a site's atoms differ, the largest is given. An NQR line leaves out the hyperfine field of that order, which would split it.", "The remaining notes are on the crystal's structure and ground state.", "r²SCAN leaves the 4f electron of trivalent Ce at the Fermi level, which can make an insulator a metal. A partly filled 4f shell has several states in r²SCAN, and a calculation can end in one that is up to 0.1 eV per atom above the lowest.", "r²SCAN can give a metal moments that are too large, or that the real one lacks, and can choose the wrong order."], "caution": "Some of these results are doubtful; see the notes after them.", "structure": {"cell": {"a": 14.3, "b": 4.082, "c": 16.884, "beta": 107.07}, "sites": [["Cs", "4i", 0.0301, 0, 0.7631], ["Ce", "4i", 0.228, 0, 0.6016], ["Ce", "4i", 0.3481, 0, 0.9485], ["Cu", "4i", 0.2275, 0, 0.2071], ["Cu", "4i", 0.4288, 0, 0.5362], ["S", "2a", 0, 0, 0], ["S", "4i", 0.1404, 0, 0.4289], ["S", "4i", 0.2944, 0, 0.0982], ["S", "4i", 0.3322, 0, 0.7751], ["S", "4i", 0.4033, 0, 0.3898]], "relaxed_in": "r²SCAN", "starting_structure": "a guess, made by putting other elements into a known structure and scaling its cell"}, "values": {"sites": {"Cs": {"Vzz_1e21_V_per_m2": 6.63, "asymmetry": 0.87, "isotope": "133Cs", "quadrupole_coupling_size_MHz": 0.549, "highest_NQR_line_MHz": 0.108}, "Ce1": {"Vzz_1e21_V_per_m2": null}, "Ce2": {"Vzz_1e21_V_per_m2": null}, "Cu1": {"Vzz_1e21_V_per_m2": 9.65, "asymmetry": 0.34, "Vzz_axis": "at 81° to its shortest bond (to S)", "isotope": "63Cu", "quadrupole_coupling_size_MHz": 51.3, "highest_NQR_line_MHz": 26.2}, "Cu2": {"Vzz_1e21_V_per_m2": 1.09, "asymmetry": 0.88, "Vzz_axis": "at 61° to its shortest bond (to S)", "isotope": "63Cu", "quadrupole_coupling_size_MHz": 5.8, "highest_NQR_line_MHz": 3.26}, "S1": {"Vzz_1e21_V_per_m2": null}, "S2": {"Vzz_1e21_V_per_m2": 5.26, "asymmetry": 0.89, "isotope": "33S", "quadrupole_coupling_size_MHz": 8.83, "highest_NQR_line_MHz": 4.97}, "S3": {"Vzz_1e21_V_per_m2": 3.86, "asymmetry": 0.44, "isotope": "33S", "quadrupole_coupling_size_MHz": 6.48, "highest_NQR_line_MHz": 3.34}, "S4": {"Vzz_1e21_V_per_m2": 6.39, "asymmetry": 0.32, "isotope": "33S", "quadrupole_coupling_size_MHz": 10.7, "highest_NQR_line_MHz": 5.45}, "S5": {"Vzz_1e21_V_per_m2": 6.67, "asymmetry": 0.82, "isotope": "33S", "quadrupole_coupling_size_MHz": 11.2, "highest_NQR_line_MHz": 6.19}}}, "ground_state": {"method": "r²SCAN", "program": "dft", "energy_above_hull_meV_per_atom": 35, "magnetic_order": "ferromagnetic", "kind_of_order_is_decided_in_this_method": false}, "notes_on_the_results": {"notes": ["In 10²¹ V/m², Vzz comes out as +1.92 (asymmetry 0.53) at Ce1 and −2.18 (asymmetry 0.98) at Ce2. That isn't given as a value, since the f shell may be partly filled, and this calculation can't be relied on for which of its orbitals are filled.", "In 10²¹ V/m², Vzz comes out as −0.39 (asymmetry 0.09) at S1. That isn't given as a value, since it changes much with the k-points.", "At Cu2, a coarser mesh of k-points changes the gradient by 17%.", "By Löwdin's projections, Cu1's d orbitals hold 9.77 electrons, and dxy + dx²−y² − (dxz + dyz)/2 − dz² is −0.03, with z along the axis of Vzz; Cu2's d orbitals hold 9.77 electrons, and dxy + dx²−y² − (dxz + dyz)/2 − dz² is +0.01, with z along the axis of Vzz. These counts move charge from anions to cations, so they compare only between sites with like neighbours, and to about 0.03 electron. A positive imbalance makes Vzz more positive, but uneven p orbitals, which aren't counted, often outweigh it.", "At Cs, S2, S3, S4 and S5, a coarser mesh of k-points may change the gradient by up to a quarter, or by 0.04 × 10²¹ V/m² where it is small.", "Where the asymmetry is near 1, Vzz's sign and axis say little.", "The remaining notes are on the crystal's structure and ground state.", "The magnetic order is undecided, since the lowest states are too close to rank with confidence.", "The ground state's bands, in r²SCAN, touch or overlap only slightly, and that functional can close a real gap."]}, "run_times": {"this_property": ["r²SCAN single point with electric field gradients, 2 runs (19 atoms, spin-polarised): 6.6 min (216 k-points) and 12 min (441 k-points) on 16 vCPUs (Intel Xeon).", "r²SCAN single point (19 atoms, 288 k-points, spin-polarised): 13 min on 16 vCPUs (Intel Xeon).", "Together these used 8.4 vCPU-hours."]}}